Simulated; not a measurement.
{"formula": "FeO", "space_group": "P2_1/m", "property": "the elastic constants, and the bulk, shear and Young's moduli", "method": {"name": "small strains, starting from the crystal as relaxed in PBE+D3", "program": "our DFT code", "run_in": "PBE+D3", "as_run": ["Our DFT code strained the relaxed crystal, in PBE+D3."], "in_general": "The cell is strained slightly along each independent direction, its atoms are relaxed, and the elastic constants are read from the stresses, in the ground state's own method and magnetic order. The moduli are Hill's means for a dense polycrystal at 0 K. They say how a perfect crystal gives at first, and nothing of when it yields or breaks. Our DFT code, VASP or ABINIT gives the forces and stresses, and our own scripts fit the constants to them. Outside our DFT code they also relax the atoms, and they correct VASP's stress for its cutoff.", "caveats": ["The ground state's runs didn't search the filling of the open d or f shell, so a state of lower energy, perhaps with a gap, may have been missed.", "Real wüstite lacks some of its Fe. This is ideal FeO, starting from the slightly rhombohedral cell that was measured at 10 K."]}, "notes": ["Our DFT code strained the relaxed crystal, in PBE+D3."], "caution": "Some of these results are doubtful; see the notes after them.", "values": {"bulk_modulus_in_GPa": null, "shear_modulus_in_GPa": null, "Young's_modulus_in_GPa": null}, "structure": {"cell": {"a": 3.015, "b": 2.925, "c": 4.366, "beta": 96.24}, "sites": [["Fe", "2e", 0.2005, 0.25, 0.2145], ["O", "2e", 0.2842, 0.25, 0.7242]], "relaxed_in": "PBE+D3", "starting_structure": "a measured one from the Crystallography Open Database"}, "notes_on_the_results": {"notes": ["Stiffness: no reliable result. A strained cell lies 0.6 meV per atom lower than it would if its stress were linear in the strain, so the stresses give no reliable elastic constants. That can happen where a strain lets an open shell's orbitals or spins settle into another state, or where the crystal is near an instability.", "A linear fit to the stresses all the same gives, in GPa, C₁₁ = 278, C₁₂ = 137, C₁₃ = 135, C₂₂ = 256, C₂₃ = 109, C₃₃ = 272, C₄₄ = −35.9, C₅₅ = 63.3, C₆₆ = 46.7, C₁₅ = −8.4, C₂₅ = −27.4, C₃₅ = −5.7, C₄₆ = 47.7 (atoms relaxed under strains of about 2%, x along a and y in the plane of a and b). By those the crystal would be mechanically unstable. These numbers may be far off, and don't count as results."]}, "run_times": {"this_calculation": ["Our DFT code, PBE+D3 relaxation in a fixed cell for the elastic constants, 9 runs (8 atoms, 4,048 k-points, spin-polarised): from 60 s (2 steps) to 9.6 min (6 steps) on 16 vCPUs, summing to 43 min.", "Our DFT code, PBE+D3 single point for the elastic constants (8 atoms, 4,048 k-points, spin-polarised): 55 s on 16 vCPUs (Intel Xeon).", "Together these used 12 vCPU-hours."]}}